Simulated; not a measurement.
{"material": "amorphous SiO₂/largely crystalline HfO₂ with an oxide layer of 75% P and 25% Ga", "family": "dipole layers between amorphous silica and largely crystalline hafnia", "design": {"dopant": "P", "codopant": "Ga", "share": 25}, "added_cations_1e14_per_cm2": {"Ga": 1.81, "P": 5.44}, "method": "Learned potentials made this structure. NEP89 quenched the two films, and PET-MAD relaxed them, and then, with every mass set to 25 u, melted the middle of the stack at 5000 K, held it at 3200 K for 4.5 ps, cooled it to 1400 K in 9 ps and then to 100 K, and relaxed it. r²SCAN at 500 eV (PAW, Γ point, dipole correction) then relaxed it for up to 12 steps, towards 0.12 eV/Å. Atoms tagged 0 stayed where the potentials put them, and those tagged 2 moved as one body. The undoped stacks' and crystalline oxides' values were calculated beforehand in the DFT code, with the same PAW files. A threshold shift is the vacuum step of a blank, which is the same stack with a layer of HfO₂, less this stack's. In trials with P alone, no chain of bonds joined the silica to the hafnia in 3 of 16 cells. The shift of such a cell is that of two separate faces with the oxide between them, and not of a bonded gate stack.", "check_against_measurements": "This method missed its check: for six elements, differences between mean shifts were 0.32 V off, where 0.25 was allowed and predicting no change gives 0.44. That supports a large change's direction, and not its size. The other quantities are unchecked. No measured shift was compared for Ga. No measured shift was compared for P.", "limits": "There is no silicon channel, gate metal or fixed charge, and the layer was put at the interface by hand. The potentials have no explicit long-range electrostatics. PET-MAD's energies favour large dipoles more than r²SCAN's do, so it probably exaggerates differences between layers. The slab's free faces can set its gap. The melt's height is fixed by an assumed volume for each oxide, which the added thickness mostly repeats.", "note": "This is one small glass. Its step scatters from glass to glass by 0.6 to 1.2 V, depending on the layer, so only the mean of many is a prediction. A state's shares are as the DFT code divides it among the atoms, and another division would give other shares.", "zero_of_the_shifts": "The blank only adds HfO₂ to HfO₂, which should shift nothing, yet its vacuum step lies 0.26 ± 0.05 V from that of the stack with no layer, for an unknown cause. So the zero of these shifts is unsure by about that much, and those from the blank were mostly more negative than the measured ones.", "threshold_shift_of_all_cells_V": {"mean": -0.287, "standard_error": 0.1, "cells": 124, "mean_from_the_stack_with_no_layer": -0.021}, "r2SCAN": {"vacuum_step_hafnia_less_silica_eV": -1.639, "slab_gap_eV": 4.152, "highest_filled_state_shares": {"O": 0.95, "Si": 0.0, "Hf": 0.04, "Ga": 0.0, "P": 0.01}, "lowest_empty_state_shares": {"O": 0.4, "Si": 0.0, "Hf": 0.6, "Ga": 0.0, "P": 0.0}, "threshold_shift_V": 0.046, "largest_force_left_eV_per_angstrom": 0.125, "dopants": {"Ga": {"effective_coordination_number": 4.36, "oxygen_bond_angstrom": 1.874, "share_of_its_oxygens_on_Si": 0.22, "share_of_its_oxygens_on_Hf": 0.44}, "P": {"effective_coordination_number": 3.88, "oxygen_bond_angstrom": 1.539, "share_of_its_oxygens_on_Si": 0.0, "share_of_its_oxygens_on_Hf": 0.73}}, "Si_O_Si_bridges": 47, "oxygens_on_one_Si": 2, "O_O_bonds": 0}, "structure_from_the_learned_potentials": {"cell_angstrom": [10.5, 10.5, 30.0], "elements": "O O O Si O O Si O O Si Si Si O O Si Si O Si O Si O Si Si Si O O Si O Si O O O Si Si O O Si O O Si O O Si O O O O O O O O O O Si O Si Si O O Si O O O O O O O O Si O O O O O O O Hf Hf Hf Hf Hf Hf O Hf O Hf O O O O Hf O Hf O O O Hf O O Hf O O O O O O Hf Hf O O O O Hf Hf O O O O O O O O O O Hf O O O O O Hf Hf Hf Hf O Hf O Hf O O O O O Hf O Ga Ga O P O O O O P O O O O O O O P O P P O O O P O", "tags": "10010000100000111011110111110010001010000100001011110011000110000111010121122221211111121222112222112211111121212121211121222121221122221212122111111111111111111111111111", "positions_angstrom": [[1.452, 10.009, 12.663], [1.394, 6.51, 7.497], [8.62, 4.161, 5.24], [0.57, 6.55, 11.135], [8.257, 10.079, 8.779], [5.277, 7.773, 5.712], [3.845, 8.242, 6.279], [9.301, 0.424, 6.678], [4.976, 8.23, 10.282], [4.896, 7.31, 8.99], [1.675, 0.043, 8.865], [8.517, 4.153, 8.368], [9.757, 8.275, 7.411], [2.667, 0.768, 7.828], [8.21, 10.254, 10.437], [7.024, 2.492, 11.126], [5.647, 2.365, 12.011], [6.628, 7.547, 6.565], [4.299, 5.912, 9.62], [2.758, 0.044, 11.871], [4.111, 1.915, 9.953], [6.128, 6.368, 12.885], [4.367, 3.67, 6.282], [5.506, 8.935, 11.636], [9.61, 9.734, 11.101], [10.016, 5.378, 11.592], [8.444, 5.078, 11.285], [0.358, 7.731, 12.2], [2.022, 5.938, 6.114], [6.277, 7.185, 8.132], [6.879, 9.611, 11.108], [3.202, 4.806, 6.148], [3.911, 0.792, 6.818], [8.727, 9.536, 7.329], [6.485, 2.787, 9.604], [3.847, 7.892, 7.883], [10.487, 9.291, 12.419], [3.892, 2.138, 5.86], [4.679, 3.568, 7.872], [0.535, 7.675, 8.218], [0.061, 2.708, 6.408], [7.928, 3.64, 11.813], [7.195, 4.681, 5.91], [7.486, 8.92, 6.498], [1.434, 8.998, 8.461], [0.747, 5.16, 5.398], [9.622, 9.523, 13.753], [3.81, 9.864, 6.037], [0.128, 7.051, 9.657], [8.049, 1.276, 10.945], [5.92, 7.994, 12.895], [3.077, 1.576, 12.326], [7.202, 4.192, 7.448], [10.064, 4.243, 6.059], [7.418, 6.174, 11.883], [3.652, 5.524, 11.077], [5.148, 2.332, 8.8], [7.341, 6.294, 5.849], [0.371, 0.977, 8.664], [4.099, 2.48, 11.47], [2.277, 10.496, 10.336], [2.702, 7.331, 5.525], [9.688, 4.899, 7.511], [8.979, 2.593, 8.484], [5.714, 4.137, 5.432], [2.141, 6.127, 11.18], [3.477, 3.945, 11.321], [8.294, 5.018, 9.682], [9.943, 1.676, 7.533], [4.204, 9.808, 12.093], [5.21, 1.019, 7.814], [6.386, 5.528, 14.24], [9.935, 0.868, 24.76], [1.301, 9.294, 19.012], [1.162, 1.289, 18.95], [1.186, 3.261, 22.744], [2.938, 4.678, 23.226], [1.185, 2.016, 24.332], [8.191, 7.26, 24.335], [10.228, 5.304, 19.141], [6.437, 4.679, 23.225], [8.149, 3.217, 20.6], [4.243, 6.573, 19.459], [8.28, 8.44, 20.577], [7.48, 2.548, 18.57], [2.862, 0.232, 19.307], [6.48, 7.173, 20.708], [8.197, 8.51, 22.753], [9.638, 6.68, 17.661], [1.187, 5.789, 22.945], [9.938, 9.924, 23.238], [1.189, 8.51, 22.752], [0.921, 2.663, 20.545], [9.846, 7.122, 20.324], [9.941, 8.557, 24.715], [2.937, 8.558, 24.708], [8.187, 2.013, 24.33], [2.935, 3.311, 24.7], [6.274, 5.355, 17.19], [6.362, 5.699, 19.29], [9.936, 3.309, 24.706], [4.686, 0.54, 22.942], [9.986, 9.511, 21.179], [4.797, 4.157, 18.874], [6.506, 9.657, 21.102], [0.633, 10.257, 16.463], [4.792, 8.324, 20.733], [4.742, 4.142, 16.93], [4.688, 5.793, 22.937], [2.955, 1.903, 20.677], [6.434, 3.31, 24.696], [3.16, 4.71, 20.935], [2.935, 9.927, 23.234], [6.546, 0.378, 19.361], [2.942, 6.116, 24.754], [6.226, 4.432, 21.022], [8.189, 0.536, 22.946], [9.979, 4.334, 21.084], [9.569, 1.88, 20.386], [4.791, 9.63, 19.286], [2.936, 0.87, 24.756], [8.356, 10.025, 19.234], [1.184, 0.538, 22.947], [4.684, 3.266, 22.742], [6.436, 9.927, 23.234], [6.413, 1.868, 20.759], [6.438, 6.116, 24.753], [1.006, 5.48, 16.768], [8.192, 3.261, 22.744], [8.189, 5.789, 22.942], [10.232, 0.124, 18.121], [4.705, 2.968, 20.561], [4.685, 2.016, 24.326], [4.69, 7.262, 24.332], [9.937, 6.114, 24.758], [9.938, 4.676, 23.23], [9.513, 3.854, 17.78], [1.188, 7.261, 24.336], [4.691, 1.6, 18.794], [6.439, 8.558, 24.706], [2.896, 9.644, 21.071], [4.688, 8.515, 22.75], [6.434, 0.87, 24.754], [1.039, 8.267, 20.678], [1.518, 5.227, 14.608], [7.549, 5.286, 15.631], [10.2, 9.197, 15.4], [7.68, 3.423, 16.144], [8.458, 2.85, 17.353], [4.96, 2.238, 16.337], [1.198, 3.963, 19.201], [3.537, 5.723, 16.214], [2.647, 3.492, 16.316], [2.997, 6.087, 20.261], [9.485, 5.227, 15.069], [6.104, 0.259, 17.303], [8.17, 5.007, 19.519], [9.009, 8.991, 16.958], [7.812, 7.108, 16.011], [2.952, 7.172, 21.354], [9.12, 1.506, 17.07], [8.464, 7.582, 17.293], [1.687, 6.387, 19.518], [4.794, 1.035, 17.266], [2.277, 4.898, 15.99], [0.363, 7.419, 15.206], [3.487, 0.282, 17.193], [4.696, 5.914, 12.246], [0.248, 5.946, 15.374], [7.515, 7.579, 18.527]]}, "structure_after_r2SCAN": {"cell_angstrom": [10.5, 10.5, 30.0], "elements": "O O O Si O O Si O O Si Si Si O O Si Si O Si O Si O Si Si Si O O Si O Si O O O Si Si O O Si O O Si O O Si O O O O O O O O O O Si O Si Si O O Si O O O O O O O O Si O O O O O O O Hf Hf Hf Hf Hf Hf O Hf O Hf O O O O Hf O Hf O O O Hf O O Hf O O O O O O Hf Hf O O O O Hf Hf O O O O O O O O O O Hf O O O O O Hf Hf Hf Hf O Hf O Hf O O O O O Hf O Ga Ga O P O O O O P O O O O O O O P O P P O O O P O", "tags": "10010000100000111011110111110010001010000100001011110011000110000111010121122221211111121222112222112211111121212121211121222121221122221212122111111111111111111111111111", "positions_angstrom": [[1.511, 10.003, 12.632], [1.394, 6.51, 7.497], [8.62, 4.161, 5.24], [0.529, 6.584, 11.15], [8.257, 10.079, 8.779], [5.277, 7.773, 5.712], [3.845, 8.242, 6.279], [9.301, 0.424, 6.678], [5.005, 8.286, 10.243], [4.896, 7.31, 8.99], [1.675, 0.043, 8.865], [8.517, 4.153, 8.368], [9.757, 8.275, 7.411], [2.667, 0.768, 7.828], [8.266, 10.306, 10.4], [7.041, 2.482, 11.129], [5.661, 2.335, 12.005], [6.628, 7.547, 6.565], [4.299, 5.946, 9.676], [2.79, 0.102, 11.846], [4.088, 1.98, 9.953], [6.072, 6.531, 12.868], [4.367, 3.67, 6.282], [5.54, 9.045, 11.558], [9.705, 9.758, 10.933], [9.968, 5.423, 11.606], [8.408, 5.096, 11.292], [0.286, 7.784, 12.205], [2.022, 5.938, 6.114], [6.277, 7.185, 8.132], [6.925, 9.682, 11.056], [3.202, 4.806, 6.148], [3.911, 0.792, 6.818], [8.727, 9.536, 7.329], [6.496, 2.752, 9.604], [3.847, 7.892, 7.883], [10.512, 9.384, 12.302], [3.892, 2.138, 5.86], [4.679, 3.568, 7.872], [0.535, 7.675, 8.218], [0.061, 2.708, 6.408], [7.9, 3.662, 11.824], [7.195, 4.681, 5.91], [7.486, 8.92, 6.498], [1.434, 8.998, 8.461], [0.747, 5.16, 5.398], [9.613, 9.905, 13.526], [3.81, 9.864, 6.037], [0.123, 7.059, 9.659], [8.127, 1.315, 10.955], [5.951, 8.139, 12.835], [3.062, 1.63, 12.317], [7.202, 4.192, 7.448], [10.064, 4.243, 6.059], [7.364, 6.172, 11.926], [3.623, 5.58, 11.122], [5.148, 2.332, 8.8], [7.341, 6.294, 5.849], [0.371, 0.977, 8.664], [4.115, 2.516, 11.48], [2.284, 10.523, 10.326], [2.702, 7.331, 5.525], [9.688, 4.899, 7.511], [8.979, 2.593, 8.484], [5.714, 4.137, 5.432], [2.102, 6.153, 11.207], [3.543, 4.005, 11.398], [8.269, 5.018, 9.688], [9.943, 1.676, 7.533], [4.251, 9.91, 12.024], [5.21, 1.019, 7.814], [6.325, 5.924, 14.37], [10.151, 1.884, 24.355], [1.564, 10.274, 18.585], [1.346, 2.258, 18.59], [1.402, 4.277, 22.339], [3.154, 5.695, 22.821], [1.402, 3.032, 23.927], [8.408, 8.277, 23.93], [10.465, 6.257, 18.784], [6.654, 5.696, 22.82], [8.365, 4.176, 20.226], [4.49, 7.585, 19.061], [8.511, 9.447, 20.164], [7.747, 3.401, 18.233], [3.1, 1.267, 18.898], [6.721, 8.198, 20.334], [8.413, 9.526, 22.348], [9.746, 7.454, 17.192], [1.404, 6.805, 22.54], [10.155, 10.941, 22.833], [1.405, 9.526, 22.347], [1.15, 3.632, 20.194], [10.08, 8.138, 19.857], [10.158, 9.573, 24.31], [3.153, 9.575, 24.303], [8.403, 3.03, 23.925], [3.152, 4.327, 24.296], [6.69, 6.376, 16.909], [6.601, 6.692, 18.935], [10.152, 4.326, 24.301], [4.903, 1.556, 22.536], [10.228, 10.501, 20.765], [5.108, 5.153, 18.348], [6.73, 10.673, 20.694], [0.874, 11.233, 16.027], [5.023, 9.333, 20.331], [5.199, 5.208, 16.314], [4.905, 6.809, 22.532], [3.195, 2.915, 20.26], [6.651, 4.326, 24.291], [3.426, 5.733, 20.512], [3.151, 10.943, 22.829], [6.775, 1.393, 18.964], [3.158, 7.132, 24.349], [6.43, 5.442, 20.634], [8.405, 1.553, 22.541], [10.21, 5.34, 20.703], [9.797, 2.861, 20.131], [4.998, 10.646, 18.904], [3.153, 1.886, 24.352], [8.584, 11.021, 18.827], [1.401, 1.554, 22.542], [4.901, 4.283, 22.337], [6.653, 10.944, 22.829], [6.604, 2.883, 20.377], [6.655, 7.133, 24.348], [1.271, 6.31, 16.482], [8.409, 4.277, 22.339], [8.406, 6.806, 22.537], [10.492, 1.037, 17.719], [4.927, 4.017, 20.08], [4.902, 3.032, 23.921], [4.906, 8.279, 23.927], [10.154, 7.131, 24.353], [10.155, 5.692, 22.825], [9.799, 4.683, 17.522], [1.405, 8.278, 23.931], [4.933, 2.606, 18.391], [6.656, 9.575, 24.301], [3.096, 10.662, 20.662], [4.904, 9.531, 22.345], [6.651, 1.886, 24.349], [1.283, 9.276, 20.264], [1.768, 6.138, 14.313], [7.91, 6.205, 15.421], [10.475, 10.06, 15.07], [7.958, 4.344, 15.864], [8.734, 3.721, 17.039], [5.28, 3.236, 15.94], [1.462, 4.95, 18.88], [3.782, 6.71, 15.88], [3.023, 4.42, 15.9], [3.236, 7.103, 19.841], [9.751, 6.175, 14.739], [6.315, 1.222, 16.916], [8.4, 5.952, 19.157], [9.335, 9.854, 16.639], [8.005, 8.094, 15.569], [3.174, 8.178, 20.947], [9.354, 2.387, 16.669], [8.659, 8.493, 16.885], [1.929, 7.394, 19.099], [5.037, 2.049, 16.86], [2.568, 5.811, 15.67], [0.749, 8.322, 15.038], [3.707, 1.338, 16.783], [4.627, 6.048, 12.315], [0.526, 6.856, 15.113], [7.742, 8.56, 18.129]]}, "run_times": ["melt and quench of 2 cells with the learned potential PET-MAD, 64 runs (170 atoms): 2,056 to 5,456 s each on 4 vCPUs (AMD EPYC, Intel Xeon).", "r²SCAN relaxation, 127 runs (170 atoms): 117 to 1,226 s each on 16 vCPUs (AMD EPYC, Intel Xeon).", "HSE06 single point, 4 runs (170 atoms): 515 to 1,251 s each on 16 vCPUs (AMD EPYC, Intel Xeon)."]}